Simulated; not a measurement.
{"formula": "Y5Sb4S", "space_group": "Immm", "property": "Mössbauer parameters", "of": {"nucleus": "121Sb"}, "method": {"name": "r²SCAN+rVV10", "program": "dft", "known_error": "In our tests its isomer shifts missed 16 measured ones by 0.5 mm/s on average, and its quadrupole couplings missed 83 measured ones of various elements, three of them Sb's, by 10% in the median."}, "notes": ["The parameters are for atoms at rest. Velocities are for the γ ray of 37.13 keV. The coupling is eQVzz, for the ground level's tabulated quadrupole moment Q of −543 mb (Stone, IAEA, INDC(NDS)-0833, 2021). A site's number counts its element's sites in the structure's order.", "The isomer shift is against InSb, from the density at the nucleus by a straight line that is fitted to the measured shifts of 16 sites. In our tests that line put InSb itself at +0.47 mm/s, and not at zero. How well it ranks similar crystals hasn't been tested.", "Spin–orbit coupling is left out, which can move the gradients at and beside Sb. In our tests it moved some heavy elements' by next to nothing, and Bi's in Bi₂Se₃ by over half."], "caution": "Some of these results are doubtful; see the notes after them.", "values": {"sites": {"Sb1": {"isomer_shift_mm_per_s": 1.56, "quadrupole_coupling_mm_per_s": -0.8, "Vzz_1e21_V_per_m2": 1.82, "asymmetry": 0.36, "Vzz_axis": "along b (towards a neighbouring Y)"}, "Sb2": {"isomer_shift_mm_per_s": 1.56, "quadrupole_coupling_mm_per_s": -0.29, "Vzz_1e21_V_per_m2": 0.66, "asymmetry": 0.09, "Vzz_axis": "along c"}}, "mean_isomer_shift_mm_per_s": 1.56}, "structure": {"cell": {"a": 4.275, "b": 6.085, "c": 21.424}, "sites": [["Y", "2a", 0, 0, 0], ["Y", "4i", 0, 0, 0.2018], ["Y", "4i", 0, 0, 0.4072], ["Sb", "4j", 0.5, 0, 0.0993], ["Sb", "4j", 0.5, 0, 0.3047], ["S", "2d", 0.5, 0, 0.5]], "relaxed_in": "r²SCAN+rVV10", "starting_structure": "a calculated one from the Alexandria database"}, "ground_state": {"method": "r²SCAN+rVV10", "program": "dft", "energy_above_hull_meV_per_atom": 27, "magnetic_order": "none"}, "notes_on_the_results": {"notes": ["At Sb2, a coarser mesh of k-points changes the quadrupole coupling by 0.04 mm/s.", "By Löwdin's projections, Sb1's valence shell holds 1.51 s and 4.01 p electrons, of which the p orbital along the axis of Vzz holds 1.33 electrons, and the two across it 1.34 each on average; Sb2's valence shell holds 1.51 s and 4.00 p electrons, of which the p orbital along the axis of Vzz holds 1.34 electrons, and the two across it 1.33 each on average. These counts move charge from anions to cations, so they compare only between sites with like neighbours, and to about 0.03 electron. In our tests an imbalance of under 0.2 electron followed the gradient poorly. In a few test crystals an s electron was worth about −19 mm/s of shift, and a p electron +1."]}, "run_times": {"this_property": ["r²SCAN+rVV10 single point with electric field gradients, 2 runs (10 atoms): 13 s (675 k-points) and 35 s (1,620 k-points) on 16 vCPUs.", "r²SCAN+rVV10 single point (10 atoms, 336 k-points): 17 s on 16 vCPUs (Intel Xeon).", "Together these used 17 vCPU-minutes."]}}